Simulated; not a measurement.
{"formula": "Y2W3O12", "space_group": "Pbcn", "property": "lattice thermal conductivity", "of": {"temperature_K": 600}, "method": {"name": "the phonons' Boltzmann equation with three-phonon, four-phonon and isotope scattering, and wave-like tunnelling between branches, on forces from r²SCAN", "program": "The DFT code, phono3py 4.13 and FourPhonon 1.3, with our own scripts for the force constants", "known_error": "In our tests near 300 K, some in PBEsol, crystals that were too anharmonic for this method or had imaginary modes came out at 0.3 to 4 times the measured value."}, "notes": ["The crystal is taken as perfectly ordered, and any mixing of its elements on one kind of site, as in a solid solution, would usually lower the conductivity, and greatly if their masses differ widely.", "An element's sites are numbered in the order in which the structure lists them.", "Wavevectors q are in the reciprocal axes of the conventional cell.", "The values leave out spin–orbit coupling.", "The remaining notes are on the crystal's structure and ground state.", "A real form can lie above another if it is made at high pressure or temperature. DFT can also misrank two forms, as r²SCAN puts rutile above anatase, and hcp Co above bcc.", "In a wide-gap oxide of Ti, V, Nb, Ta, Mo or W, the gap in r²SCAN is typically 0 to 15% below the measured edge of absorption, by our tests."], "caution": "Some of these results are doubtful; see the notes after them.", "structure": {"cell": {"a": 14.05, "b": 10.05, "c": 10.158}, "sites": [["Y", "8d", 0.1179, 0.2508, 0.032], ["W", "4c", 0, 0.5256, 0.25], ["W", "8d", 0.143, 0.1085, 0.3844], ["O", "8d", 0.0329, 0.1802, 0.431], ["O", "8d", 0.0616, 0.3727, 0.8646], ["O", "8d", 0.0831, 0.4232, 0.1662], ["O", "8d", 0.139, 0.0658, 0.9121], ["O", "8d", 0.1627, 0.1394, 0.2145], ["O", "8d", 0.236, 0.18, 0.4794]], "relaxed_in": "r²SCAN", "starting_structure": "a calculated one from the Materials Project"}, "values": {"conductivity_W_per_m_K": null}, "ground_state": {"method": "r²SCAN", "program": "dft", "energy_above_hull_meV_per_atom": 17, "magnetic_order": "none"}, "notes_on_the_results": {"notes": ["The conductivity isn't settled, since at 600 K the calculated widths of its phonons are on average 48.0% of their frequencies, counting none as over 100%, and we trust this perturbation theory only up to 8%. Without four-phonon scattering, whose calculated rates are unsure once they are so high, the mean width would be 12.9%. The fitted force constants give no imaginary phonon.", "The solution itself came to 0.87 W/(m K), as a mean over directions. That and the figures below may be far off, and count as no values. In our tests, crystals that were too anharmonic mostly came out at 0.4 to 0.9 times their measured conductivities, but CuI at 4 times. The force constants were fitted to the forces in 36 randomly displaced supercells, with Born charges found by perturbation theory with r²SCAN.", "By direction, the solution came to 0.85 W/(m K) along a, 0.90 along b and 0.87 along c.", "The heat capacity is 1.78 MJ/(m³ K). In displacements as large as classical thermal motion's, the cubic forces are 20% of the harmonic ones. The strongest bonds set that figure, which says little of a loosely held atom. Over all the modes, most of which carry little heat, the phonons' widths are on average 48.0% of their frequencies, and would be 12.9% without four-phonon scattering. Four-phonon collisions make 66% of the scattering of those that carry the heat.", "Half of the heat is carried by phonons below 162 cm⁻¹, and nine tenths below 303, in a spectrum that reaches 1015 and whose widest gap runs from 366 to 832. Half is carried by free paths of over 0.11 nm, in modes that hold 5.5% of the heat capacity. Half is carried by phonons that are faster than 1.4 km/s, and half by those that live longer than 0.10 ps. These medians follow whichever modes still carry the heat, so more scattering can raise them.", "By frequency, in steps of 50 cm⁻¹ from zero, the shares of the heat are 26, 12, 7, 22, 20, 2, 5 and 1%, with 4% above 400. By branch, counted from the lowest at each wavevector, the first 6 carry 5, 8, 4, 3, 1 and 1%, and the other 198 together 79%.", "These are the 8 modes with the largest shares of the heat on this mesh of 75 wavevectors, each with its number of equivalent wavevectors, its frequency, speed and lifetime, and their joint share: branch 2 at q = (0, 1/5, 0), ×2, 16 cm⁻¹, 2.0 km/s, 1.4 ps, 3.6%; branch 2 at q = (0, 0, 1/5), ×2, 15 cm⁻¹, 2.1 km/s, 0.63 ps, 1.8%; branch 4 at q = (1/3, 1/5, 2/5), ×8, 27 cm⁻¹, 1.9 km/s, 0.30 ps, 1.8%; branch 1 at q = (0, 1/5, 0), ×2, 11 cm⁻¹, 1.6 km/s, 0.99 ps, 1.6%; branch 3 at q = (0, 1/5, 0), ×2, 26 cm⁻¹, 3.0 km/s, 0.23 ps, 1.3%; branch 66 at q = (1/3, 2/5, 2/5), ×8, 164 cm⁻¹, 3.3 km/s, 0.05 ps, 1.0%; branch 77 at q = (0, 1/5, 2/5), ×4, 204 cm⁻¹, 2.6 km/s, 0.18 ps, 1.0%; branch 65 at q = (1/3, 2/5, 2/5), ×8, 163 cm⁻¹, 3.2 km/s, 0.05 ps, 0.9%. The modes nearest Γ also stand for the longer waves that the mesh misses, so their shares, and those of the lowest frequencies, depend on the mesh. The four-phonon rates are sampled at random, so the lifetime and share of a mode that is scattered mostly that way can be far off.", "It would be 11% higher without four-phonon scattering, the same with one isotope of each element, and the same by relaxation times. Tunnelling between modes gives 98% of it, or 0.85 W/(m K), which is left out of the shares of the heat above. In grains of 100 nm, whose walls scatter every phonon, it is 0.87 W/(m K), or 100% as much. Of the heat in those grains, tunnelling aside, half is carried below 162 cm⁻¹ and nine tenths below 303, and the lowest three branches carry 17%. With the bulk crystal's tunnelling, the conductivity within such a grain is 0.85 W/(m K) along a, 0.90 along b and 0.87 along c. Tunnelling isn't calculated again for the mean values without four-phonon scattering, with one isotope of each element and in grains, but is held at 0.85 W/(m K).", "By the fitted force constants, the lowest optical mode at Γ is 28 cm⁻¹, with 59% of its kinetic energy on O (13% on O3 and 12% on O4) and 39% on W (32% on W1); and the lowest mode of the waves that double the cell, at q = (1/2, 0, 1/2), is 14 cm⁻¹, with 52% of its kinetic energy on W (32% on W2 and 20% on W1), 36% on O and 12% on Y. Under 40 cm⁻¹ the fit can be off by tens of cm⁻¹, and can hide a weak instability.", "At 600 K its phonons are strongly damped. Heat then also shifts their frequencies, which is left out, and can change the value by a third or more. The widths and the four-phonon share may be too high, and the conductivity too low, since the crystal has stiff bonds, with phonons up to 1015 cm⁻¹, and where such bonds swing, as in a molecular ion, this method can overstate four-phonon scattering.", "A separate calculation of its harmonic spectrum, by frozen waves, found no imaginary mode at its own wavevectors.", "The remaining notes are on the crystal's structure and ground state.", "The crystal lies 17 meV per atom above another structure of this formula, one built by analogy in space group C2/c."]}, "run_times": {"this_property": ["Drawing of randomly displaced supercells: 7 s on 4 vCPUs (AMD EPYC).", "r²SCAN single point, 40 runs: from 25 s (204 atoms, 1 k-point) to 2.7 min (340 atoms, 2 k-points) on 16 vCPUs, summing to 45 min.", "r²SCAN DFPT permittivity and Born charges with their ground state (68 atoms, 8 k-points, further k-points of its own for the field's response): 88 s on 16 vCPUs (AMD EPYC).", "phono3py and FourPhonon, phonon Boltzmann transport with three-phonon scattering and randomly sampled four-phonon processes, after a fit of force constants to given forces (68 atoms, 75 three-phonon q-points): 22 min on 16 vCPUs (AMD EPYC).", "Together these used 18 vCPU-hours."]}}